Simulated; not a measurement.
{"formula": "Cs3NdMo3O12", "space_group": "Pnma", "property": "effective masses", "method": {"name": "r²SCAN without spin–orbit coupling or phonons, as the bare bands' conductivity masses, averaged over each edge's carriers at 300 K", "program": "Our DFT code and BoltzTraP2 26.3.1"}, "notes": ["A carrier's mass is the harmonic mean over directions.", "The distance to the next band is the least at one k-point, among the states within 0.1 eV of the edge.", "A density-of-states mass gives the effective density of states at 300 K, and can lie under the conductivity mass where a band isn't parabolic.", "Real 4f levels, which are left out, can lie within the gap, and then take the place of a band edge.", "Values are capped at 50 mₑ. A heavier mass is only rough, and the interpolation's noise can make it far too light.", "The remaining notes are on the crystal's structure and ground state.", "Nd is calculated as trivalent, with its 4f electrons held in the core, so their moment and levels are left out. Its PAW file is pslibrary's, regenerated with an added f projector that was set by agreement with VASP.", "The gap in r²SCAN is usually too narrow, but the 4f levels that are left out, above all Pr's and Tb's, can really lie inside a wide gap, and make the real one narrower still."], "caution": "Some of these results are doubtful; see the notes after them.", "values": {"electron_mass_mₑ": 7.0, "electron_masses_by_direction_mₑ": {"along b": 2.4, "along a": "over 50", "along c": "over 50"}, "electron_density_of_states_mass_mₑ": 7.3, "effective_density_of_conduction_states_at_300_K_per_cm3": 5e+20, "conduction_bottom_at": "Γ", "distance_to_the_next_conduction_band_eV": 0.0, "hole_mass_mₑ": 17, "hole_masses_by_direction_mₑ": {"along b": 7.1, "along a": 25, "along c": "over 50"}, "hole_density_of_states_mass_mₑ": 10, "effective_density_of_valence_states_at_300_K_per_cm3": 8.1e+20, "valence_top_at": "Γ", "distance_to_the_next_valence_band_eV": 0.0}, "structure": {"cell": {"a": 9.298, "b": 6.384, "c": 25.815}, "sites": [["Cs", "4c", 0.0242, 0.25, 0.093], ["Cs", "4c", 0.0976, 0.25, 0.6822], ["Cs", "4c", 0.1923, 0.25, 0.2587], ["Nd", "4c", 0.3165, 0.25, 0.96], ["Mo", "4c", 0.1142, 0.25, 0.8251], ["Mo", "4c", 0.2588, 0.25, 0.5254], ["Mo", "4c", 0.4804, 0.25, 0.1012], ["O", "4c", 0.0692, 0.25, 0.5165], ["O", "4c", 0.1416, 0.25, 0.8939], ["O", "4c", 0.2804, 0.25, 0.7921], ["O", "4c", 0.3006, 0.25, 0.5909], ["O", "4c", 0.3393, 0.25, 0.0554], ["O", "4c", 0.4035, 0.25, 0.1632], ["O", "8d", 0.0218, 0.0225, 0.8052], ["O", "8d", 0.0868, 0.02, 0.4039], ["O", "8d", 0.1692, 0.526, 0.9936]], "relaxed_in": "r²SCAN", "starting_structure": "a measured one from the Crystallography Open Database"}, "ground_state": {"method": "r²SCAN", "program": "our DFT code", "energy_above_hull_meV_per_atom": 3, "magnetic_order_without_4f_moments": "none"}, "notes_on_the_results": {"notes": ["Electrons, whose edge lies at Γ: 2.40 mₑ along b, 110 along a and 1700 along c, with a harmonic mean of 7.03. Their density-of-states mass, with all bands and valleys, is 7.32 mₑ. Two bands meet at the edge, to within 5 meV.", "Holes, whose edge lies at Γ: 7.12 mₑ along b, 25.1 along a and over 2600 along c, with a harmonic mean of 16.6. Their density-of-states mass, with all bands and valleys, is 10.1 mₑ. Two bands meet at the edge, to within 5 meV."], "on_the_method": {"known_error": "We have no test on bands as narrow as its electrons' and holes', whose masses depend strongly on the functional, and whose real carriers often hop as small polarons."}}, "run_times": {"this_property": ["Our DFT code, r²SCAN single point with band energies, 7 runs (76 atoms, 8 k-points): from 22 s (bands at 2 k-points) to 6.9 min (bands at 160 k-points) on 16 vCPUs, summing to 25 min.", "BoltzTraP2, band interpolation and Boltzmann transport (76 atoms, 36 bands, 73 irreducible k-points): 4 s on 4 vCPUs (AMD EPYC).", "Together these used 6.6 vCPU-hours."]}}